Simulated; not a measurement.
{"formula": "SrMgCu2Zn2", "space_group": "P-3m1", "property": "plasma frequency and Fermi velocity", "method": {"name": "r²SCAN", "program": "The DFT code and BoltzTraP2 26.3.1", "known_error": "In our tests on 28 metals, its plasma frequencies missed the measured ones by 13% in the median and were mostly too high, most of all in the magnets Fe and FeSn, at 1.7 and 2.6 times the measured."}, "notes": ["BoltzTraP2 interpolated the bands from 211 irreducible k-points. The sums over the Fermi surface are at 300 K, without spin–orbit coupling. The plasma frequency is Drude's, unscreened. All electrons are taken to have one mean free path λ, which isn't calculated. Correlations that make electrons heavier are left out."], "structure": {"cell": {"a": 4.315, "c": 7.202}, "sites": [["Sr", "1a", 0, 0, 0], ["Mg", "1b", 0, 0, 0.5], ["Cu", "2d", "1/3", "2/3", 0.3258], ["Zn", "2d", "1/3", "2/3", 0.6828]], "relaxed_in": "r²SCAN", "starting_structure": "a calculated one from the Alexandria database"}, "values": {"plasma_frequency_eV": 5.87, "rms_fermi_velocity_1e5_m_per_s": 8.04, "resistivity_times_mean_free_path_1e-16_ohm_m2": 12.3, "lowest_plasma_frequency_eV": 3.39, "highest_plasma_frequency_eV": 6.78, "resistivity_times_mean_free_path_along_best_axis_1e-16_ohm_m2": 9.6, "resistivity_times_mean_free_path_along_worst_axis_1e-16_ohm_m2": 27.9}, "ground_state": {"method": "r²SCAN", "program": "dft", "energy_above_hull_meV_per_atom": 18, "magnetic_order": "none"}, "notes_on_the_results": {"notes": ["The plasma frequency is 6.78 eV in the ab plane and 3.39 along c, with a root mean square of 5.87. On their own k-mesh, these sums have 0.40 states per eV and atom at the Fermi level.", "The resistivity times λ is 9.60 × 10⁻¹⁶ Ω m² in the ab plane and 27.9 along c, with a harmonic mean of 12.3."]}, "run_times": {"this_property": ["r²SCAN single point with band energies, 2 runs (6 atoms, 450 k-points): 13 s (bands at 94 k-points) and 20 s (bands at 211 k-points) on 4 vCPUs (Intel Xeon).", "r²SCAN single point with band energies (6 atoms, 450 k-points, bands at 320 k-points): 14 s on 16 vCPUs (Intel Xeon).", "BoltzTraP2, band interpolation and Boltzmann transport, 2 runs (6 atoms, 5 bands): 13 s (94 irreducible k-points) and 14 s (211 irreducible k-points) on 4 vCPUs (AMD EPYC).", "Together these used 7.7 vCPU-minutes."]}}